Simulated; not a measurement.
{"formula": "Ba6BiB3S12", "space_group": "P2_1/c", "property": "relaxed structure and ground state", "method": {"name": "vdW-DF2", "program": "VASP 6.6.1", "in_general": "The crystal is relaxed with density functional theory in VASP, a plane-wave PAW code, using vdW-DF2, a nonlocal van der Waals functional, with spin. DFT starts from a learned potential's guess (PET-MAD or PET-OMat) where that lies near the starting structure, and from the starting structure too where the guess goes far. A few collinear magnetic orders are tried wherever a moment survives, and the relaxation keeps the starting symmetry unless such an order lowers it. All this is at 0 K, for perfectly ordered crystals, without zero-point energy, spin–orbit coupling or a Hubbard U. VASP gives the energies, forces and stresses, and our own optimiser moves the atoms and the cell, with the stress corrected for the finite cutoff.", "caveats": ["Spin–orbit coupling, which is left out, may narrow this gap. In our tests on 266 insulators with bismuth, pooled over methods from PBE and r²SCAN to hybrids and G₀W₀, it took 0.45 eV off the gap in the median, and up to 1.7."]}, "structure": {"cell": {"a": 13.304, "b": 21.652, "c": 8.729, "beta": 102.15}, "sites": [["Ba", "4e", 0.0116, 0.1557, 0.3602], ["Ba", "4e", 0.1079, 0.6338, 0.662], ["Ba", "4e", 0.26, 0.0809, 0.0587], ["Ba", "4e", 0.2656, 0.009, 0.552], ["Ba", "4e", 0.3708, 0.6384, 0.4057], ["Ba", "4e", 0.4901, 0.6633, 0.9569], ["Bi", "4e", 0.2581, 0.2488, 0.7353], ["B", "4e", 0.0561, 0.0072, 0.7669], ["B", "4e", 0.2462, 0.7217, 0.024], ["B", "4e", 0.4729, 0.5278, 0.7332], ["S", "4e", 0.0779, 0.0153, 0.2426], ["S", "4e", 0.0922, 0.0846, 0.7062], ["S", "4e", 0.098, 0.2061, 0.0266], ["S", "4e", 0.158, 0.7292, 0.3899], ["S", "4e", 0.1601, 0.5474, 0.3466], ["S", "4e", 0.2213, 0.6383, 0.0292], ["S", "4e", 0.2623, 0.1484, 0.4103], ["S", "4e", 0.3412, 0.5548, 0.7311], ["S", "4e", 0.3642, 0.7473, 0.6505], ["S", "4e", 0.3979, 0.2066, 0.0887], ["S", "4e", 0.4332, 0.0826, 0.8177], ["S", "4e", 0.492, 0.5515, 0.2048]], "relaxed_in": "vdW-DF2", "starting_structure": "a measured one from the Crystallography Open Database", "before_relaxation": {"space_group": "P2_1/c", "cell": {"a": 12.946, "b": 21.17, "c": 8.421, "beta": 101.69}, "sites": [["Ba", "4e", 0.0121, 0.1581, 0.3697], ["Ba", "4e", 0.1096, 0.6322, 0.659], ["Ba", "4e", 0.2637, 0.0824, 0.0614], ["Ba", "4e", 0.2684, 0.012, 0.5496], ["Ba", "4e", 0.369, 0.6377, 0.4052], ["Ba", "4e", 0.4862, 0.6665, 0.9697], ["Bi", "4e", 0.26, 0.247, 0.738], ["B", "4e", 0.057, 0.0057, 0.7698], ["B", "4e", 0.2371, 0.7207, 0.0279], ["B", "4e", 0.472, 0.5306, 0.7349], ["S", "4e", 0.0785, 0.0187, 0.2383], ["S", "4e", 0.0923, 0.0848, 0.7096], ["S", "4e", 0.1096, 0.2049, 0.0266], ["S", "4e", 0.135, 0.7372, 0.3934], ["S", "4e", 0.1645, 0.5486, 0.3459], ["S", "4e", 0.2303, 0.6353, 0.0316], ["S", "4e", 0.2629, 0.1525, 0.4189], ["S", "4e", 0.3371, 0.5563, 0.7297], ["S", "4e", 0.3468, 0.74, 0.659], ["S", "4e", 0.4086, 0.206, 0.1158], ["S", "4e", 0.4334, 0.0874, 0.8146], ["S", "4e", 0.4934, 0.5497, 0.2036]]}}, "values": {"volume_Å3_per_atom": 27.94, "density_g_per_cm3": 3.92, "formation_energy_eV_per_atom": -1.607, "band_gap_eV": 2.46, "least_direct_gap_eV": 2.48, "magnetic_order": "none"}, "measured": ["The calculation began from the structure of COD 4342933 (Li et al., Inorganic Chemistry, 2015, doi:10.1021/acs.inorgchem.5b00189)."], "notes_on_the_results": {"notes": ["Relaxed Ba₆BiB₃S₁₂: space group P2_1/c, 88 atoms in the primitive cell, 27.94 Å³ per atom, 3.92 g/cm³", "Neighbours: Ba1 and Ba2 have 8 S at 3.21 to 3.56 Å [more S from 4.22 Å]. Ba3 has 9 S at 3.26 to 3.56 Å. Ba4 has 8 S at 3.24 to 3.46 Å. Ba5 has 9 S at 3.20 to 3.47 Å. Ba6 has 9 S at 3.24 to 4.04 Å. Bi has 4 S (3 at 2.65 to 2.69 and 1 at 3.38 Å) [BiS₃ trigonal pyramid; 1 more S at 3.58 Å]. B1, B2 and B3 have 3 S at 1.82 to 1.85 Å. S1, S2, S4, S9, S11 and S12 have 1 B at 1.82 to 1.85 Å and 4 Ba at 3.20 to 3.56 Å. S3 and S7 have 1 Bi at 2.68 to 2.69 Å and 4 Ba at 3.26 to 3.52 Å. S5, S6 and S8 have 1 B at 1.84 Å and 5 Ba at 3.24 to 3.80 Å. S10 has 2 Bi at 2.65 and 3.38 Å and 4 Ba (3 at 3.25 to 3.40 and 1 at 4.04 Å). The shortest Ba–B distance is 3.50 Å and Ba–Bi 4.00 Å.", "DFT ends in this structure both from the starting structure and from a learned potential's guess.", "Formation energy: −1.607 eV per atom, from bcc Ba (space group Im-3m), rhombohedral Bi (space group R-3m), α-rhombohedral B (space group R-3m) and orthorhombic S₈ (space group Fddd).", "Magnetism: no moments survive from a start with parallel spins.", "Band gap (vdW-DF2): 2.46 eV, indirect, from the zone-boundary point k = (0.5, 0, 0) to a point near k = (0.21, 0, 0.32). At their nearest, the two edges' k-points lie 0.25 Å⁻¹ apart. The least direct gap is 2.48 eV, at a point near k = (0.56, 0, −0.25). Spin–orbit coupling, which is left out, may narrow this gap. In our tests on 266 insulators with bismuth, pooled over methods from PBE and r²SCAN to hybrids and G₀W₀, it took 0.45 eV off the gap in the median, and up to 1.7. Here k is in the reciprocal axes of the conventional cell."]}, "run_times": {"this_calculation": ["The learned potential PET-MAD, first guess at the structure, which DFT may not use (88 atoms): 37 s on 4 vCPUs (AMD EPYC).", "VASP, vdW-DF2 single point, 3 runs (88 atoms): from 16 min (4 k-points, spin-polarised, light settings) to 37 min (12 k-points) on 32 vCPUs (AMD EPYC), summing to 77 min.", "The learned potential PET-OMat, finite-difference Hessian to precondition DFT's relaxation, 2 runs (88 atoms): 35 s each on 4 vCPUs (AMD EPYC).", "VASP, vdW-DF2 relaxation, 2 runs (88 atoms): 57 min (3 k-points, 7 steps) and 74 min (4 k-points, 6 steps) on 32 vCPUs (AMD EPYC).", "VASP, vdW-DF2 single point with band energies (88 atoms, 6 k-points, bands at 108 k-points): 4.0 h on 32 vCPUs (AMD EPYC).", "Together these used 238 vCPU-hours."]}}